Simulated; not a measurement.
{"formula": "Na3NiCo3O8", "space_group": "R-3m", "property": "magnetic ground state among collinear orders", "method": {"name": "r²SCAN+U (U = 2.4 eV on Ni and 2.3 eV on Co)", "program": "dft", "known_error": "On oxides and halides with a U in our tests, it told rightly whether a magnet has a net moment or is an antiferromagnet in 158 of 184, missed measured ordered moments by 0.3 μB on average, and gave an order to 10 of 11 that really have none. Its competing phases and elements may have used any of our builds. Put on one zero, their energies agreed within 0.13 meV per atom in nine of ten, but about one magnetic run in fifty ended in another state."}, "notes": ["In a compound of low-spin Fe, Co or Ni without moments, the gap in r²SCAN+U can be too wide as well as too narrow."], "structure": {"cell": {"a": 5.668, "c": 15.905}, "sites": [["Na", "9d", 0.5, 0, 0.5], ["Ni", "3a", 0, 0, 0], ["Co", "9e", 0.5, 0, 0], ["O", "6c", 0, 0, 0.2701], ["O", "18h", 0.1637, 0.8363, 0.0615]], "relaxed_in": "r²SCAN+U (U = 2.4 eV on Ni and 2.3 eV on Co)", "starting_structure": "a calculated one, made by putting other elements into a structure from the Materials Project or the Crystallography Open Database and relaxing it with the learned potential PET-OMat"}, "values": {"magnetic_order": "none", "kind_of_order_is_decided_in_this_method": true, "net_moment_μB_per_formula_unit": 0.0}, "ground_state": {"method": "r²SCAN+U", "program": "dft", "energy_above_hull_meV_per_atom": 0}, "notes_on_the_results": {"notes": ["No lower state came from starting with parallel or opposed spins.", "A run that starts from free atoms' orbitals, with high parallel spins, ends instead in another insulating state with moments of 3.0 μB. That lies 218 meV per atom above the lowest state that a search of the orbitals finds, with both on a starting guess that a learned potential had relaxed and DFT hadn't."]}}